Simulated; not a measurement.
{"film": "amorphous Al₂SiO₅", "guest": "Au", "charge": "+1", "method": "Plane-wave PAW DFT in our DFT code, at Γ, in fixed periodic cells with one added atom of the guest. Many starts were proposed by a learned potential, and r²SCAN found every structure here, with a cutoff of 330 eV, coarse grids and a held total spin. Energies are single points at those structures, with a free spin and the program's search for lower electronic states, in r²SCAN, r²SCAN+rVV10 and PBEsol at 570 eV, and in HSE06 and DD-PBE0 at 510 eV. (The cutoffs are smooth, and the program's warnings quote their upper ends, 10% higher.) Another method may prefer another site, spin or path than r²SCAN's. DD-PBE0 is PBE0 with 1/ε∞ of exact exchange, here 0.39. A full shell with a wide gap was tested for a magnetic state only in r²SCAN. There is no spin–orbit coupling, and no thermal or zero-point term. A cell's highest filled and lowest empty Kohn–Sham levels are given where they lie at the guest, shifted for its images, which can put them outside the gap.", "cells": "The film is modelled by 6 periodic cells, with no surface, which were chosen from 8 for a low energy, a wide gap and few dangling bonds. First the learned potential PET-MAD-S 1.6 quenched them from the melt at a median rate of about 70 K/ps, with springs to keep hot anions from pairing. r²SCAN, in an earlier build of our DFT code, then aged each by keeping whichever of over 100 local disturbances lowered it, and r²SCAN+rVV10 relaxed it to zero stress. This record uses 2 of them.", "check_against_measurements": "This film and charge haven't been checked. In the method's main check, which it missed, singly charged ions' barriers in SiO₂ and As₂Se₃ were about a quarter too low. Six looser comparisons were from 56% too low to 31% too high, and four disputed or doubtful measurements were missed by factors of 2 to 9.", "known_errors": "Cells' barriers scatter by a median 21% of their mean. A missed chain leaves a barrier too high, and a missed site too low. Searched twice as hard from another seed, 11 barriers under 2.8 eV moved by a mean of 7% (37% at worst). Higher ones are usually too high: 11 moved by a mean of 12% (39% at worst), mostly downwards. The RPA, at r²SCAN's structures, differed from 113 full shells' barriers by a mean of 4%, and VASP's r²SCAN from 14 barriers by 1%. In cells four times as large, 9 barriers at charge +1 moved by a mean of 1.4%, and 3 other saddles weren't found again. Real films have rarer and deeper traps, and other defects, than a few small cells do.", "film_alone": {"atoms_in_a_cell": {"Al": 28, "O": 70, "Si": 14}, "density_g_per_cm3": 2.85, "r²SCAN_permittivity_at_Γ_as_a_median_of_three_cells": {"static": 6.53, "optical": 2.55}, "gap_at_Γ_eV": {"r²SCAN": 4.64, "r²SCAN+rVV10": 4.55, "PBEsol": 3.92, "HSE06": 5.75, "DD-PBE0": 7.94}}, "definitions": "A cell's barrier is the highest top on the lowest chain of hops found that takes the guest from its lowest site to a site at least 10 Å away, and counts from the lowest site. The search, in r²SCAN, pulled the guest from the low sites in many directions, ran elastic bands between some of them, converged the saddles that mattered, and relaxed to both sides of each. The other methods were run only at the first site and r²SCAN's one or two highest tops, so they can miss their own highest. It's that atom's own barrier, with no field and no other defect. The charge is the whole cell's, and the barrier has no correction for its images. The film's strain energy is that of its atoms as they stand, with the guest taken away, over the untouched film. Its lasting change compares the last site with the first, each emptied and relaxed. Two of the film's atoms count as bonded up to 0.33 Å over their covalent radii's sum, unless both are Si, Ge, B or P and they share two or more N, O or C neighbours. A bond is listed as broken or made only if their distance also changes by over 0.5 Å, and a metal's contacts with metals, Si or Ge aren't listed.", "this_charge's_mean_energy_over_the_stablest_at_mid-gap_eV": {"r²SCAN": 0.0, "HSE06": 0.0}, "mean_barrier_eV": {"r²SCAN": 2.22, "r²SCAN+rVV10": 2.21, "PBEsol": 1.95, "HSE06": 2.22, "DD-PBE0": 2.25}, "methods_spread_percent_of_r²SCAN's": 14, "methods_agree_on_the_cells'_order": true, "rates": {"about": "log₁₀ of the rate a second of such a move, from each method's mean barrier, with an assumed prefactor of 10¹³ a second, no field, and the film and the charge unchanged. An error of 0.2 eV is 1.5 powers of ten at 400 °C.", "100 °C": {"r²SCAN": -17.0, "r²SCAN+rVV10": -16.8, "PBEsol": -13.3, "HSE06": -17.0, "DD-PBE0": -17.4, "r²SCAN's_slowest_and_fastest_cells": [-17.8, -16.2]}, "400 °C": {"r²SCAN": -3.6, "r²SCAN+rVV10": -3.5, "PBEsol": -1.6, "HSE06": -3.6, "DD-PBE0": -3.8, "r²SCAN's_slowest_and_fastest_cells": [-4.1, -3.2]}}, "by_cell": {"cell 1": {"search": "391 pulls and 18 bands met 74 sites and 22 converged saddles, in 9,499 force calls, of which the last 3,964 gained little or nothing.", "barrier_eV": {"r²SCAN": 2.16, "r²SCAN+rVV10": 2.15, "PBEsol": 1.82, "HSE06": 2.14, "DD-PBE0": 2.22}, "r²SCAN": {"lowest_site": {"film's_bonds_changed": "none", "neighbours_Å": "O 2.01, O 2.03, Al 3.13", "guest's_Bader_charge_e": 0.51, "cell's_moment_μB": 0, "film's_strain_energy_eV": 0.7, "atoms_within_3.6_Å_of_the_guest_xyz": "O 0.25 -0.67 -1.87; O -0.07 0.34 2.00; Al 1.21 -2.13 -1.53; O -2.46 1.30 1.09; O 2.01 1.78 1.54; O 2.12 2.05 -1.01; Al -3.00 -0.31 0.83; O -2.07 -1.38 1.97; Si -0.98 -0.65 2.99; O 2.09 -2.47 0.01; Si 0.95 1.54 2.69; Si -0.73 -0.37 -3.18; O -2.01 0.44 -2.68; O -0.11 -3.12 1.68; O -3.32 -1.05 -0.72"}, "highest_top": {"distance_from_the_lowest_site_Å": 7.3, "film's_bonds_changed_since_then": "none", "neighbours_Å": "O 2.20, O 2.33, O 2.53, O 2.55, Al 2.55, Al 2.87", "guest's_Bader_charge_e": 0.39, "cell's_moment_μB": 0, "highest_filled_level": {"over_the_film's_valence_edge_eV": -0.46, "share_on_the_guest": 0.38}, "lowest_empty_level": {"over_the_film's_valence_edge_eV": 2.47, "share_on_the_guest": 0.39}, "film's_strain_energy_eV": 0.83, "atoms_within_3.6_Å_of_the_guest_xyz": "O -1.38 -1.59 0.63; O -0.73 2.08 -0.76; O 0.31 0.67 -2.42; O 0.82 -0.45 2.37; Al 1.03 1.99 -1.23; O -2.11 -0.21 -1.66; O 1.51 2.18 0.53; Si -2.04 -1.56 -0.87; Al -0.65 -1.61 2.20; Al 1.81 1.07 1.96; O 2.55 0.71 -1.41; Al -1.57 1.30 -2.45; Al 1.74 -0.24 -2.71; O -2.74 1.67 0.95; O -1.13 -2.73 -1.63; Si -2.12 2.65 -0.13; O -0.49 1.96 2.77; O 3.25 0.15 1.17"}, "hops": [{"top_eV": 1.96, "neighbours_at_the_top_Å": "O 2.14, O 2.29, O 2.44, Al 2.50, Al 2.85", "next_site_eV": 1.57, "neighbours_there_Å": "O 1.99, O 2.07", "guest_moves_Å": 4.3, "film's_largest_move_Å": 0.7, "lesser_sites_passed": 1}, {"top_eV": 2.05, "neighbours_at_the_top_Å": "O 2.01, O 2.47, O 2.51, Si 2.52, O 2.53", "next_site_eV": 1.27, "neighbours_there_Å": "O 2.04, O 2.13, O 2.51, Al 2.53", "guest_moves_Å": 2.3, "film's_largest_move_Å": 0.8, "lesser_sites_passed": 1}, {"top_eV": 1.43, "neighbours_at_the_top_Å": "O 2.12, O 2.20, O 2.38", "next_site_eV": 1.02, "neighbours_there_Å": "O 2.04, O 2.06", "guest_moves_Å": 1.2, "film's_largest_move_Å": 0.8, "lesser_sites_passed": 2}, {"top_eV": 2.16, "neighbours_at_the_top_Å": "O 2.20, O 2.33, O 2.53, O 2.55, Al 2.55, Al 2.87", "next_site_eV": 1.51, "neighbours_there_Å": "O 2.08, O 2.16, Al 2.99", "guest_moves_Å": 3.4, "film's_largest_move_Å": 0.6, "lesser_sites_passed": 1}, {"top_eV": 1.69, "neighbours_at_the_top_Å": "O 2.23, O 2.52, Al 2.99", "next_site_eV": 0.96, "neighbours_there_Å": "O 2.02, O 2.29", "guest_moves_Å": 2.3, "film's_largest_move_Å": 0.8}], "film's_bonds_changed_at_the_end": {"broken": {"Al–O": 1}, "made": {"Al–O": 2}}, "lasting_change_in_the_film_eV": 0.0}}, "cell 2": {"search": "7 paths that a learned potential proposed, 299 pulls (8 of them drawing together atoms of the film that had lost a bond) and 17 bands met 60 sites and 17 converged saddles, in 6,981 force calls, of which the last 3,563 gained little or nothing.", "barrier_eV": {"r²SCAN": 2.28, "r²SCAN+rVV10": 2.26, "PBEsol": 2.09, "HSE06": 2.29, "DD-PBE0": 2.28}, "r²SCAN": {"lowest_site": {"film's_bonds_changed": {"broken": {"Si–O": 1}, "made": {"Si–O": 1}}, "neighbours_Å": "O 2.03, O 2.09", "guest's_Bader_charge_e": 0.44, "cell's_moment_μB": 0, "highest_filled_level": {"over_the_film's_valence_edge_eV": -0.1, "share_on_the_guest": 0.56}, "film's_strain_energy_eV": 1.5, "atoms_within_3.6_Å_of_the_guest_xyz": "O 0.86 -1.37 -1.22; O -0.67 1.67 1.06; Al 0.92 2.25 1.48; O 1.07 1.60 -2.29; O -2.94 0.14 0.87; O 1.84 2.60 0.03; Al 2.47 -0.88 -1.86; Al -2.40 1.77 1.24; Al 0.15 -1.66 -2.86; O 1.24 1.08 2.92; O -0.74 -0.06 -3.34; O -3.01 -1.11 -1.42; O -0.44 -3.26 1.27; O 1.51 -2.06 2.51"}, "highest_top": {"distance_from_the_lowest_site_Å": 2.6, "film's_bonds_changed_since_then": {"broken": {"Al–O": 2, "Si–O": 1}, "made": {"Al–O": 1, "Si–O": 1}}, "neighbours_Å": "O 2.14, O 2.19, O 2.56", "guest's_Bader_charge_e": 0.39, "cell's_moment_μB": 0, "highest_filled_level": {"over_the_film's_valence_edge_eV": -0.23, "share_on_the_guest": 0.55}, "lowest_empty_level": {"over_the_film's_valence_edge_eV": 2.94, "share_on_the_guest": 0.37}, "film's_strain_energy_eV": 1.06, "atoms_within_3.6_Å_of_the_guest_xyz": "O 0.22 -0.83 1.96; O -0.64 2.06 -0.38; O 1.87 -0.77 -1.58; Al -1.54 -0.78 1.99; O -2.59 -0.26 0.55; Al -0.53 1.79 -2.11; O 2.73 0.14 0.71; Al 1.82 -0.17 2.21; O -0.18 0.22 -2.86; Si 2.74 0.45 -0.88; O 1.92 1.84 -1.26; Si 0.88 -1.02 -2.84; Al -2.70 -1.96 -0.20; O -2.35 -1.42 -2.00; Si -1.75 2.90 0.42; O -2.04 -2.38 1.51; O 0.09 -2.47 -2.59"}, "hops": [{"top_eV": 1.13, "neighbours_at_the_top_Å": "O 2.07, O 2.08", "next_site_eV": 0.68, "neighbours_there_Å": "O 2.06, O 2.15", "guest_moves_Å": 0.1, "film's_largest_move_Å": 1.6}, {"top_eV": 2.28, "neighbours_at_the_top_Å": "O 2.14, O 2.19, O 2.56", "next_site_eV": 1.73, "neighbours_there_Å": "O 1.98, O 2.01", "guest_moves_Å": 3.2, "film's_largest_move_Å": 0.5}, {"top_eV": 2.27, "neighbours_at_the_top_Å": "O 2.04, O 2.25, O 2.42", "next_site_eV": 1.07, "neighbours_there_Å": "O 2.10, O 2.12", "guest_moves_Å": 3.1, "film's_largest_move_Å": 0.5, "lesser_sites_passed": 2}, {"top_eV": 1.71, "neighbours_at_the_top_Å": "O 2.18, O 2.22, O 2.53, O 2.59, O 2.62", "next_site_eV": 0.31, "neighbours_there_Å": "O 2.02, O 2.10, Al 2.85", "guest_moves_Å": 3.8, "film's_largest_move_Å": 0.5, "lesser_sites_passed": 2}, {"top_eV": 1.42, "neighbours_at_the_top_Å": "O 2.06, O 2.17, O 2.46", "next_site_eV": 0.76, "neighbours_there_Å": "O 2.00, O 2.04, Al 2.44", "guest_moves_Å": 3.9, "film's_largest_move_Å": 0.5, "lesser_sites_passed": 2}, {"top_eV": 1.93, "neighbours_at_the_top_Å": "O 2.30, O 2.42, O 2.48, O 2.53, O 2.60, Al 2.61", "next_site_eV": 1.57, "neighbours_there_Å": "O 2.05, O 2.08, Al 2.57", "guest_moves_Å": 2.8, "film's_largest_move_Å": 0.4}], "film's_bonds_changed_at_the_end": {"broken": {"Si–O": 1}, "made": {"Si–O": 1}}, "lasting_change_in_the_film_eV": -0.92}}}, "run_times": ["further relaxations at one charge, in r²SCAN at the searches' cutoff, in our DFT code, 2 runs (113 atoms): 52 to 83 s each on one H100.", "a stretch of the search for hops, in r²SCAN at the searches' cutoff, in our DFT code, 4 runs (113 atoms): 304 to 565 s each on one H100.", "bands that could complete a lower chain, in r²SCAN at the searches' cutoff, in our DFT code, 2 runs (113 atoms): 24 to 40 s each on one H100.", "single points in r²SCAN, with the search for lower states, in our DFT code, 7 runs (112 to 113 atoms): 40 to 392 s each on 8 vCPUs (AMD EPYC 9755).", "single points in r²SCAN, then r²SCAN+rVV10, then PBEsol, with the search for lower states, in our DFT code, 6 runs (113 atoms): 113 to 147 s each on 8 vCPUs (AMD EPYC 9755).", "single points in HSE06, then DD-PBE0, with the search for lower states, in our DFT code, 6 runs (113 atoms): 15 to 16 s each on one H100.", "relaxations of the film with the guest taken out, in r²SCAN at the searches' cutoff, in our DFT code, 2 runs (112 atoms): 168 to 241 s each on 4 vCPUs (AMD EPYC 9755).", "searches for saddles and their ends with a learned potential, and not DFT, 2 runs (113 atoms): 96 to 101 s each on one shared H100.", "saddles from proposed paths, in r²SCAN at the searches' cutoff, in our DFT code (113 atoms): 78 s on one H100."]}